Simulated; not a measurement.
{"formula": "LaFe9Ge4", "space_group": "I4/mcm", "property": "relaxed structure and formation energy", "method": {"name": "r²SCAN", "program": "dft", "known_error": "On magnetic metals in our tests, it missed measured formation enthalpies by 0.08 eV per atom and volumes by 2% on average. Its competing phases and elements may have used any of our builds. Put on one zero, their energies agreed within 0.13 meV per atom in nine of ten, but about one magnetic run in fifty ended in another state."}, "notes": ["A learned potential took the relaxation's first steps, and DFT finished it. No distortion of lower symmetry was looked for, except any that an order of spins or orbitals brings, so the crystal may be unstable against one.", "The hull is built from a list of measured and predicted phases of these elements, in the same method. Most of those were relaxed by a learned potential and then loosely by DFT, which in a few left the potential's cell as it was.", "In our tests the cohesive energies of 22 transition metals missed by 0.4 eV per atom on average, and a compound carries its elements' errors in proportion.", "The states at the Fermi level are averaged over about 0.1 eV.", "A label such as Fe1 counts that element's sites, in the structure's order.", "The formation energy is relative to double hcp La, ferromagnetic bcc Fe and diamond Ge.", "Our list of phases has no other structure of this formula, so none was compared.", "r²SCAN puts the magnetic metals Cr, Fe and Co too low in energy beside many of their compounds, so one that has been made can seem unstable, most of all where that element is among its competing phases. In our tests, the formation energies of CoSb, Co₂P, Zr₂Co, HfCo₂, FeGe, FeSi and Cr₃Si lay about 0.1 to 0.2 eV per atom above measured ones, but those of Pt's alloys with Cr or Fe (CrPt₃, FePt, FePt₃ and Fe₃Pt) lay about as far below.", "r²SCAN can give a metal moments that are too large, or that the real one lacks, and can choose the wrong order."], "structure": {"cell": {"a": 8.232, "c": 12}, "sites": [["La", "4a", 0, 0, 0.25], ["Fe", "4d", 0, 0.5, 0], ["Fe", "16k", 0.0623, 0.2041, 0], ["Fe", "16l", 0.1109, 0.6109, 0.3248], ["Ge", "16l", 0.1814, 0.6814, 0.1255]], "relaxed_in": "r²SCAN", "before_relaxation": {"source": "a calculated one from the Alexandria database", "space_group": "I4/mcm", "cell": {"a": 8.102, "c": 11.874}, "sites": [["La", "4a", 0, 0, 0.25], ["Fe", "4d", 0, 0.5, 0], ["Fe", "16k", 0.0626, 0.2014, 0], ["Fe", "16l", 0.1119, 0.6119, 0.3249], ["Ge", "16l", 0.1816, 0.6816, 0.1264]]}}, "values": {"formation_energy_eV_per_atom": -0.18, "energy_above_hull_meV_per_atom": 38, "cohesive_energy_eV_per_atom": 4.57, "band_gap_eV": 0.0, "states_at_fermi_level_per_eV_per_atom": 0.61, "unenhanced_sommerfeld_coefficient_mJ_per_K2_per_mol_of_atoms": 1.45, "density_g_per_cm3": 7.61, "volume_Å3_per_atom": 14.52, "magnetic_order": "ferromagnetic", "kind_of_order_is_decided_in_this_method": true, "net_moment_μB_per_formula_unit": 23.88, "dimensions_of_bonding": 3, "is_polar": false, "nearest_neighbours_Å": {"Fe–Fe": 2.47, "Fe–Ge": 2.49, "La–Ge": 3.37}, "neighbours": {"La": "8 Ge at 3.37 Å and 16 Fe (8 at 3.45 and 8 at 3.48 Å)", "Fe1": "8 Fe (4 at 2.47 and 4 at 2.49 Å) and 4 Ge at 2.59 Å [icosahedron]", "Fe2": "6 Fe at 2.48 to 2.72 Å, 4 Ge (2 at 2.60 and 2 at 2.68 Å) and 2 La at 3.48 Å", "Fe3": "6 Fe at 2.47 to 2.63 Å, 4 Ge (1 at 2.49, 1 at 2.53 and 2 at 2.55 Å) and 2 La at 3.45 Å", "Ge": "9 Fe at 2.49 to 2.68 Å, 1 Ge at 3.01 Å and 2 La at 3.37 Å"}, "lowest_mixture_of_other_formulas": [{"formula": "Fe3Ge", "space_group": "Pm-3m", "share_of_atoms": 0.571, "formation_energy_eV_per_atom": -0.075, "structure_is_from": "the Materials Project"}, {"formula": "Fe9Ge", "space_group": "C2/m", "share_of_atoms": 0.238, "formation_energy_eV_per_atom": -0.05, "structure_is_by_analogy": true}, {"formula": "La3Ge5", "space_group": "Fdd2", "share_of_atoms": 0.191, "formation_energy_eV_per_atom": -0.855, "structure_is_from": "the Materials Project"}], "energy_above_that_mixture_meV_per_atom": 38}, "notes_on_the_results": {"notes": ["The relaxed crystal is itself among the listed phases, one built by analogy."]}, "run_times": {"relaxation_and_ground_state": ["The learned potential PET-OMat, first guess at the structure, which DFT may not use (28 atoms): 12 s on 4 vCPUs (Intel Xeon).", "r²SCAN single point, 2 runs (28 atoms): 34 s (3×3×3 k-mesh, spin-polarised) and 37 s (75 k-points, light settings) on 4 vCPUs (Intel Xeon).", "r²SCAN single point, 25 runs (spin-polarised): from 6 s (28 atoms, 75 k-points, light settings) to 1.7 min (112 atoms, 18 k-points, light settings) on 16 vCPUs, summing to 14 min.", "r²SCAN relaxation, 5 runs (spin-polarised): from 42 s (28 atoms, 5×5×5 k-mesh, 6 steps) to 6.7 min (28 atoms, 5×5×5 k-mesh, 12 steps) on 16 vCPUs, summing to 13 min.", "r²SCAN single point with band energies (28 atoms, 6×6×6 k-mesh, bands at 59 k-points, spin-polarised): 1.7 min on 16 vCPUs (Intel Xeon).", "Together these used 7.6 vCPU-hours."]}}